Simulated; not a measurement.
{"title": "Diffusion of Ti through W, by vacancies", "series": ["Guests in W, on the host's site", "Ti in elemental metals, on the host's site"], "method": "Plane-wave PAW DFT in our DFT code, in a neutral periodic cell of the ideal crystal, of fixed size, at 0 K, with no zero-point energy or spin–orbit coupling. The learned potential PET-OMat-S 1.0 proposed starting structures, and gives none of the values. r²SCAN relaxed them with quicker settings: a 2×2×2 k-mesh, a smearing of 0.2 eV, coarser grids, larger cores for a host's late metals, and plane waves that fade out around 390 eV. r²SCAN's energies are single points at those structures, on a 5×5×5 mesh (interpolated from a coarser one) with that cutoff at 390 eV and a search for lower electronic and magnetic states, and are extrapolated from a smearing of 0.1 eV to none. PBEsol, RPBE and optB86b-vdW gave single points on the coarse mesh, with spin only where r²SCAN has moments and with those structures stretched to each one's own lattice, and take r²SCAN's correction for the mesh.", "search": "The potential found 7 forms and tried 19 paths between them. r²SCAN then made 5 relaxations, screened the saddles that could matter by single points, and made 3 climbing-image elastic bands, from bent starts. No saddle's vibrations were calculated. The search allows one vacancy, within 5.0 Å of the guest, and at most one host atom on a wrong site, so it leaves out clusters of vacancies. This is diffusion through the perfect lattice, while in a real film grain boundaries are often much faster.", "definitions": "The migration barrier is the highest saddle of the lowest path found on which the guest can travel without end, over the defect's lowest form. The pair has to travel as a whole, so the vacancy must also get round the guest, or leave it and come back. A binding energy is positive where the two attract. The activation energies are the highest saddle over the lone guest on its site, with and without the cost of making the vacancy, and hold at low temperature while few guests are paired. But where a vacancy costs less than the binding energy, most guests on these sites are paired in equilibrium, so the one with equilibrium vacancies counts from the pair, and equals the migration barrier. Clusters aren't allowed for. A guest that prefers another sort of site has to pay that difference too. A removed host atom joins the host. A relaxation volume is by how much the defect would swell a free crystal, and directions are on the conventional cell's three axes.", "known_errors": "Against measurements, the main method's activation energies were 7% off on average (0.23 eV, and at worst 32% too low, for Pt in Pt) for self-diffusion in 9 metals, and 6% off on average (0.22 eV, and at worst 17% too high, for Al in Zr) for 14 solutes in Ni, W, Ti and Zr. Differences between guests in one host were off by 0.28 eV, which is 74% of their mean size, and 10 of the 11 over 0.3 eV had the right sign. That misses our mark for the differences. The barrier wasn't checked apart from the other terms. In tests, a final mesh 1.6 times as dense moved 9 barriers by 0.01 eV on average (0.4% of their size, and 0.03 eV at most), and 21 vacancies' formation energies by 0.03 eV on average (1.4% of their size, and 0.13 eV at most). Cells of twice the size moved 14 barriers by 0.09 eV on average (3.0% of their size, and 0.39 eV at most), and 12 vacancies' formation energies by 0.07 eV on average (2.3% of their size, and 0.29 eV at most). VASP in our DFT code's place moved 7 barriers by 0.01 eV on average (0.3% of their size, and 0.02 eV at most), and 4 vacancies' formation energies by 0.01 eV on average (0.3% of their size, and 0.02 eV at most). The search can miss a lower path or form. Of 53 routes that a test searched again, twice as hard and with other potentials, 4 ended with a saddle or a resting form over 0.1 eV lower, and 2 with one that much higher, by up to 23% of the barrier. Binding energies are less sure in proportion. The denser mesh moved 7 of them by 0.03 eV on average (9% of their size, and 0.06 eV at most), and the larger cells moved 10 by 0.04 eV (10%, and 0.14 eV at most).", "host": {"name": "W", "structure": "body-centred cubic", "space_group": "Im-3m (229)", "r²SCAN lattice constants, Å": [3.169, 3.169, 3.169], "r²SCAN bulk modulus, GPa": 319, "supercell": "108 sites, at least 13.44 Å from their images"}, "values": {"migration barrier, eV": {"r²SCAN": 1.93, "PBEsol": 1.84, "RPBE": 1.72, "optB86b-vdW": 1.81}, "vacancy's formation energy, eV": {"r²SCAN": 3.61, "PBEsol": 3.41, "RPBE": 3.24, "optB86b-vdW": 3.27}, "activation energy with equilibrium vacancies, eV": {"r²SCAN": 5.62, "PBEsol": 5.33, "RPBE": 5.03, "optB86b-vdW": 5.17}, "binding energy of the lowest pair, eV": {"r²SCAN": -0.08, "PBEsol": -0.08, "RPBE": -0.08, "optB86b-vdW": -0.08}, "activation energy at a fixed concentration of vacancies, eV": {"r²SCAN": 2.01, "PBEsol": 1.92, "RPBE": 1.79, "optB86b-vdW": 1.89}, "r²SCAN binding energy of a pair 4.48 Å apart, eV": -0.08, "the path's highest hop that moves the guest": {"in which": "the guest moves 2.56 Å", "its top over the lowest pair, eV": {"r²SCAN": 1.37, "PBEsol": 1.36, "RPBE": 1.22, "optB86b-vdW": 1.36}}, "directions": "That barrier is for travel in all three dimensions.", "agreement": "r²SCAN, PBEsol, RPBE and optB86b-vdW put the migration barrier from 1.72 to 1.93 eV, a spread of 11% of r²SCAN's value."}, "rates": {"about": "Each is log₁₀ of a rate in s⁻¹, as ν exp(−E/kT) with that functional's energy. ν is 2.6 THz, the frequency in a sine-shaped well of the limiting hop's r²SCAN height, length and mass. That leaves out the entropy and the number of equivalent hops, which can add two or more decades, and an error of 0.1 eV is 0.75 decades at 400 °C.", "one pair's passages over the highest saddle": {"100 °C": {"r²SCAN": -13.6, "PBEsol": -12.4, "RPBE": -10.8, "optB86b-vdW": -12.0}, "400 °C": {"r²SCAN": -2.0, "PBEsol": -1.3, "RPBE": -0.4, "optB86b-vdW": -1.1}, "800 °C": {"r²SCAN": 3.4, "PBEsol": 3.8, "RPBE": 4.4, "optB86b-vdW": 3.9}}, "one guest atom's, with equilibrium vacancies": {"100 °C": {"r²SCAN": -63.4, "PBEsol": -59.6, "RPBE": -55.6, "optB86b-vdW": -57.3}, "400 °C": {"r²SCAN": -29.6, "PBEsol": -27.5, "RPBE": -25.3, "optB86b-vdW": -26.3}, "800 °C": {"r²SCAN": -14.0, "PBEsol": -12.6, "RPBE": -11.2, "optB86b-vdW": -11.8}}}, "the lowest form, in r²SCAN": {"form": "The guest is on a site of W, 0.01 Å from its centre. Empty site: W (4.5 Å from the guest).", "guest's nearest atoms' distances, Å": {"W": [2.75, 2.75, 2.75, 2.75, 2.75, 2.76, 2.76, 2.76, 3.15, 3.15, 3.15, 3.16, 3.17, 3.17]}, "guest's Bader charge, e": 1.28, "guest's Bader volume, Å³": 9.4, "guest's moment, μB": 0.0, "relaxation volume, Å³": -5.3, "atoms around the guest (x y z from it, Å)": "W -1.60 1.57 -1.60; W -1.60 -1.57 -1.60; W -1.58 -1.59 1.60; W -1.58 1.59 1.60; W 1.60 1.59 -1.58; W 1.60 -1.59 -1.58; W 1.60 1.59 1.60; W 1.60 -1.59 1.60; W 0.00 3.15 0.00; W 0.00 -3.15 0.00; W -3.15 0.00 -0.02; W -0.02 0.00 -3.16; W 0.01 0.00 3.17; W 3.17 0.00 0.01"}, "the highest saddle, in r²SCAN": {"on a hop in which": "an atom of W moves 2.67 Å", "that atom's nearest atoms' distances, Å": {"W": [2.66, 2.66, 2.67, 2.69, 2.7, 2.7, 3.27, 3.27], "Ti": [3.25]}, "guest's nearest atoms' distances, Å": {"W": [2.72, 2.74, 2.74, 2.77, 2.77, 2.78, 2.81, 3.13, 3.15, 3.15, 3.18, 3.2, 3.2, 3.25]}, "guest's Bader charge, e": 1.29, "guest's Bader volume, Å³": 9.8, "guest's moment, μB": 0.0, "relaxation volume, Å³": -4.3, "atoms around the guest (x y z from it, Å)": "W -1.54 1.62 -1.54; W -1.56 -1.57 1.62; W 1.61 -1.57 -1.56; W -1.54 1.61 1.64; W 1.64 1.61 -1.54; W 1.62 -1.56 1.62; W 1.63 1.60 1.63; W 0.02 -3.13 0.02; W -3.15 0.05 0.10; W 0.10 0.05 -3.15; W 0.04 3.18 0.04; W 0.04 0.02 3.20; W 3.20 0.02 0.04; W -2.20 -0.90 -2.21"}, "path": {"about": "Energies here are r²SCAN's with the quicker settings, over form A, which is the lowest with the final ones. These hops can be repeated without end, and each round advances the guest by 0.91 Å along [1 -1 -1] on average.", "forms": {"A": {"energy, eV": 0.0, "form": "The guest is on a site of W, 0.01 Å from its centre. Empty site: W (4.5 Å from the guest)."}, "B": {"energy, eV": 0.07, "form": "The guest is on a site of W, 0.09 Å from its centre. Empty site: W (2.7 Å from the guest)."}}, "hops": [{"from": "A", "to": "B", "in which": "an atom of W moves 2.67 Å", "top, eV": 1.88}, {"from": "B", "to": "B", "in which": "the guest moves 2.56 Å", "top, eV": 1.34}, {"from": "B", "to": "A", "in which": "an atom of W moves 2.67 Å", "top, eV": 1.88}]}, "run_times": ["r²SCAN relaxation of the perfect supercell, in our DFT code (108 atoms): 88 s on 16 vCPUs (AMD EPYC).", "r²SCAN single points at the full cutoff, on the fine mesh with a search for lower electronic states, and on the coarse mesh, in our DFT code, 7 runs (107 to 108 atoms): 677 to 1,293 s each on 16 vCPUs (AMD EPYC).", "single points in PBEsol, RPBE, optB86b-vdW, in our DFT code, 4 runs (107 to 108 atoms): 167 to 738 s each on 8 vCPUs (AMD EPYC).", "relaxations of a reference crystal or molecule in each functional, in our DFT code, 4 runs (1 to 2 atoms): 4 to 12 s each on 8 vCPUs (AMD EPYC).", "a search for forms and paths with the learned potential PET-OMat-S 1.0, which only proposes structures (107 atoms): 443 s on 8 vCPUs (AMD EPYC).", "a stretch of the search for the lowest path, which is many r²SCAN relaxations and elastic bands, in our DFT code, 2 runs (107 atoms): 3 to 3,504 s each on 16 vCPUs (AMD EPYC).", "a search for single sites' forms with the learned potential PET-OMat-S 1.0, which only proposes structures, 2 runs (107 to 108 atoms): 83 to 94 s each on 4 vCPUs (AMD EPYC).", "r²SCAN relaxations of one site, in our DFT code, 2 runs (107 to 108 atoms): 191 to 362 s each on 8 vCPUs (AMD EPYC)."]}